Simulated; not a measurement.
{"formula": "C20H10Br2N2", "space_group": "C2/c", "property": "orbital make-up of the electronic states", "method": {"name": "r²SCAN+rVV10, with Löwdin's projections of the states", "program": "our DFT code", "known_error": "In our tests on 61 crystals, our DFT code and VASP agreed within 0.05 eV on a centre and 1 point on a share nine times in ten, but another choice of orbitals often changes a share by 10 to 60% of itself, and typically moves a centre by 0.1 eV, or by 0.3 for an early metal's d and 0.7 for a metal's p."}, "notes": ["Our DFT code projects the states on free atoms' orbitals, made orthogonal by Löwdin's method, and our own script averages over energy, so counts and shares are approximate.", "A shell's centre is the mean energy of the middle 80% of its filled states, over all its element's atoms, and its marks are the means around their 10% and 90% points. Its count includes its share of the bonds, so a formally empty shell has one too.", "What a shell has below the lowest energy that is counted, as in the 2s bands of N, O and F, is left out, so its count can be short.", "Energies are from the valence-band top, and states are counted down to −12 eV. A shell may have gaps between its marks, so its centre is a mean and needn't be a level. Weight in a distant band can pull a mark far out, and the centre too.", "The shares of the highest filled and the lowest empty state are means over any states that are degenerate with them. Those within 0.3 eV can differ, since a flatter band nearby can outweigh that state.", "The rest of the states lies in shells that aren't named, such as most elements' outer s, or in no orbital, as between the atoms.", "These states are calculated without spin–orbit coupling, which would split Br 4p."], "caution": "The crystal's structure or ground state is in some doubt; see the notes after the results.", "structure": {"cell": {"a": 3.831, "b": 26.486, "c": 14.615, "beta": 96.32}, "sites": [["C", "8f", 0.0607, 0.1852, 0.2058], ["C", "8f", 0.0665, 0.094, 0.2063], ["C", "8f", 0.0683, 0.0079, 0.2062], ["C", "8f", 0.0701, 0.0859, 0.7055], ["C", "8f", 0.1248, 0.1405, 0.1633], ["C", "8f", 0.1356, 0.0397, 0.6622], ["C", "8f", 0.1454, 0.1308, 0.6603], ["C", "8f", 0.1682, 0.416, 0.4675], ["C", "8f", 0.2274, 0.3701, 0.4247], ["C", "8f", 0.2354, 0.4605, 0.4238], ["H", "8f", 0.0674, 0.4172, 0.5339], ["H", "8f", 0.1071, 0.1669, 0.6922], ["H", "8f", 0.1739, 0.3348, 0.4581], ["H", "8f", 0.1934, 0.4967, 0.4549], ["H", "8f", 0.2185, 0.1401, 0.096], ["N", "8f", 0.1346, 0.0506, 0.1642], ["Br", "8f", 0.1418, 0.2458, 0.1438]], "relaxed_in": "r²SCAN+rVV10", "starting_structure": "a measured one from the Crystallography Open Database"}, "values": {"filled_shells": {"C 2p": {"electrons_per_atom": 2.7, "centre_eV": -5.02, "lower_mark_eV": -9.6, "upper_mark_eV": -1.1}, "H 1s": {"electrons_per_atom": 0.7, "centre_eV": -5.91, "lower_mark_eV": -9.9, "upper_mark_eV": -3.2}, "N 2p": {"electrons_per_atom": 3.5, "centre_eV": -3.94, "lower_mark_eV": -9.5, "upper_mark_eV": -0.7}, "Br 4p": {"electrons_per_atom": 5.0, "centre_eV": -2.93, "lower_mark_eV": -6.1, "upper_mark_eV": -1.4}}, "shares_within_0.3_eV_of_the_valence_band_top_percent": {"C 2p": 91, "N 2p": 5, "Br 4p": 4, "the rest": 1}, "shares_within_0.3_eV_of_the_conduction_band_bottom_percent": {"C 2p": 62, "N 2p": 32, "Br 4p": 2, "the rest": 3}, "shares_of_the_highest_filled_state_percent": {"C 2p": 90, "N 2p": 8, "the rest": 2}, "shares_of_the_lowest_empty_state_percent": {"C 2p": 63, "N 2p": 32, "Br 4p": 2, "the rest": 4}}, "ground_state": {"method": "r²SCAN+rVV10", "program": "our DFT code", "energy_above_hull_meV_per_atom": 288, "magnetic_order": "none"}, "notes_on_the_results": {"notes": ["The remaining notes are on the crystal's structure and ground state.", "In our tests on crystals of molecules, so narrow a gap in r²SCAN+rVV10 was typically 25 to 40% narrower than HSE06's, which may itself be too narrow."]}, "run_times": {"this_property": ["Our DFT code, r²SCAN+rVV10 single point with density of states (68 atoms, 147 k-points, 900-point k-mesh for the density of states): 22 min on 16 vCPUs (Intel Xeon)."]}}